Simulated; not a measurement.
{"formula": "NiFe(PO4)2", "space_group": "R3", "property": "effective masses", "method": {"name": "r²SCAN+U without spin–orbit coupling or phonons, as the bare bands' conductivity masses, averaged over each edge's carriers at 300 K", "program": "The DFT code and BoltzTraP2 26.3.1"}, "notes": ["A carrier's mass is the harmonic mean over directions.", "The distance to the next band is the least at one k-point, among the states within 0.1 eV of the edge.", "The moments are held in their order, which a real crystal may have lost at 300 K. Another order, even of nearly the same energy, can halve or double a heavy mass.", "Values are capped at 50 mₑ. A heavier mass is only rough, and the interpolation's noise can make it far too light.", "These masses can depend strongly on the U, and with the same U two codes differed by a quarter in one of our tests. Real carriers in such a crystal may hop as small polarons, which are left out.", "The remaining notes are on the crystal's structure and ground state.", "In our tests on oxides, the gap in r²SCAN with a U missed measured ones by 0.5 eV on average, and was about as often too wide as too narrow.", "r²SCAN+U can choose the wrong magnetic order, or give one to a crystal that really has none."], "caution": "Some of these results are doubtful; see the notes after them.", "structure": {"cell": {"a": 8.505, "c": 20.377}, "sites": [["Ni", "3a", 0, 0, 0], ["Ni", "3a", 0, 0, 0.1393], ["Ni", "3a", 0, 0, 0.499], ["Fe", "3a", 0, 0, 0.3576], ["Fe", "3a", 0, 0, 0.6413], ["Fe", "3a", 0, 0, 0.8559], ["P", "9b", 0.0028, 0.702, 0.7476], ["P", "9b", 0.0365, 0.368, 0.9168], ["O", "9b", -0.007, 0.1702, 0.9248], ["O", "9b", 0.0021, 0.1966, 0.3104], ["O", "9b", 0.0404, 0.8459, 0.4278], ["O", "9b", 0.0425, 0.8258, 0.8089], ["O", "9b", 0.1378, 0.6682, 0.354], ["O", "9b", 0.1577, 0.4489, 0.8549], ["O", "9b", 0.1534, 0.6551, 0.7387], ["O", "9b", 0.1783, 0.473, 0.2373]], "relaxed_in": "r²SCAN+U (U = 2.4 eV on Ni and 2.5 eV on Fe)", "starting_structure": "a calculated one from the Alexandria database"}, "values": {"electron_mass_mₑ": 2.8, "electron_masses_by_direction_mₑ": {"in the ab plane": 1.9, "along c": "over 50"}, "electron_density_of_states_mass_mₑ": 2.7, "effective_density_of_conduction_states_at_300_K_per_cm3": 1.1e+20, "distance_to_the_next_conduction_band_of_its_spin_eV": 0.28, "hole_mass_mₑ": 17, "hole_masses_by_direction_mₑ": {"in the ab plane": 12, "along c": "over 50"}, "hole_density_of_states_mass_mₑ": 10, "effective_density_of_valence_states_at_300_K_per_cm3": 8.2e+20, "distance_to_the_next_valence_band_of_its_spin_eV": 0.03}, "ground_state": {"method": "r²SCAN+U", "program": "dft", "energy_above_hull_meV_per_atom": 93, "magnetic_order": "antiferromagnetic"}, "notes_on_the_results": {"notes": ["Electrons: 1.86 mₑ in the ab plane and 950 along c, with a harmonic mean of 2.78. Their density-of-states mass, with all bands and valleys, is 2.73 mₑ. At the edge's own wavevector, the next band of its spin lies 0.42 eV higher. Among the states within 0.1 eV of the edge, that vertical distance falls to about 0.28 eV.", "Holes: 11.7 mₑ in the ab plane and 700 along c, with a harmonic mean of 17.4. Their density-of-states mass, with all bands and valleys, is 10.2 mₑ. At the edge's own wavevector, the next band of its spin lies 0.05 eV lower. Among the states within 0.1 eV of the edge, that vertical distance falls to about 0.03 eV.", "The gap of these bands, 0.30 eV, is well under HSE06's, 1.22, but HSE06 can overstate the gaps of such compounds, so either may be the nearer.", "The real crystal may be a metal, without these band edges.", "The magnetic cell is twice as large as the crystal's primitive cell. That folds the bands, so the next band can be the same one, brought from another wavevector."], "on_the_method": {"known_error": "We have no test on magnets or on bands as narrow as its holes', whose masses depend strongly on the functional and the U, and whose real carriers often hop as small polarons."}}, "run_times": {"this_property": ["r²SCAN+U single point with band energies, 7 runs (72 atoms, 49 k-points, spin-polarised): from 68 s (bands at 12 k-points) to 9.2 min (bands at 160 k-points) on 16 vCPUs (AMD EPYC), summing to 39 min.", "BoltzTraP2, band interpolation and Boltzmann transport (72 atoms, 36 bands, 149 irreducible k-points): 5 s on 4 vCPUs (Intel Xeon).", "Together these used 10 vCPU-hours."]}}